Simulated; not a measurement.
{"formula": "Na2Mg(CO3)2", "space_group": "R-3", "property": "elastic stiffness", "method": {"name": "r²SCAN, from the stresses under strains of about 1% with the atoms relaxed, at 0 K", "program": "dft", "known_error": "In our tests of r²SCAN on semiconductors and insulators without moments, the bulk modulus was typically 6% from the measured one (167 crystals), and the shear modulus 4%, mostly too high (57)."}, "notes": ["The constants are the independent ones, in Voigt's notation, with x along a and y in the plane of a and b.", "The first three moduli are a polycrystal's, as Hill's means of Reuss's and Voigt's bounds, and they give the sound speeds and the Debye temperature. The hydrostatic bulk modulus is a single crystal's, in the limit of zero pressure. The minimum conductivity is Cahill's estimate of what vibrations alone would carry in the same solid fully disordered, at high temperature, and isn't the crystal's.", "An elastically stable crystal can still have unstable vibrations.", "The remaining notes are on the crystal's structure and ground state.", "The gap in r²SCAN is typically 20 to 30% too narrow, by our tests."], "caution": "Some of these results are doubtful; see the notes after them.", "values": {"bulk_modulus_GPa": 76.2, "shear_modulus_GPa": 41.5, "young_modulus_GPa": 105, "poisson_ratio": 0.27, "elastically_stable": true, "elastic_constants_GPa": {"C11": 186, "C12": 49.2, "C13": 34.0, "C33": 108, "C44": 25.3, "C14": -12.9, "C15": 5.8}, "density_g_per_cm3": 2.77, "hydrostatic_bulk_modulus_GPa": 73.1, "bulk_modulus_bounds_GPa": [73.1, 79.4], "shear_modulus_bounds_GPa": [35.0, 48.0], "universal_anisotropy_index": 1.9, "bulk_over_shear_modulus": 1.84, "young_moduli_along_x_y_z_GPa": [155, 155, 98.0], "linear_compressibilities_along_x_y_z_per_TPa": [3.2, 3.2, 7.26], "longitudinal_sound_speed_km_per_s": 6.89, "transverse_sound_speed_km_per_s": 3.87, "mean_sound_speed_km_per_s": 4.3, "debye_temperature_K": 588, "minimum_lattice_thermal_conductivity_W_per_m_K": 1.7}, "measured": ["The measured bulk modulus is 68.6 GPa, at room temperature, by x-ray diffraction under pressure, on a single crystal (Golubkova et al., 2015).", "A bulk modulus that is fitted to volumes under pressure depends on how fast the fit lets it rise with pressure, and can be off by several per cent. At room temperature it also tends to lie below its value at 0 K.", "Measured: bulk modulus 71.1 GPa (single crystal, synchrotron single-crystal XRD in a diamond-anvil cell to 13.7 GPa).", "Measured: density 2.729 g/cm³ (288 K).", "Measured: density 2.74 g/cm³ (eitelite, X-ray density)."], "structure": {"cell": {"a": 4.929, "c": 16.25}, "sites": [["Na", "6c", 0, 0, 0.1979], ["Mg", "3a", 0, 0, 0], ["C", "6c", 0, 0, 0.4097], ["O", "18f", 0.0432, 0.451, 0.2556]], "relaxed_in": "r²SCAN", "starting_structure": "a measured one from the Crystallography Open Database"}, "ground_state": {"method": "r²SCAN", "program": "dft", "energy_above_hull_meV_per_atom": 0, "magnetic_order": "none"}, "notes_on_the_results": {"notes": ["The crystal is so anisotropic that its polycrystal's shear modulus, and what follows from that, is only a rough guide."]}, "run_times": {"this_property": ["r²SCAN relaxation in a fixed cell for the elastic constants, 5 runs (11 atoms, 196 k-points): from 10 s (4 steps) to 18 s (6 steps) on 16 vCPUs (AMD EPYC), summing to 66 s."]}}